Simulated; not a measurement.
{"formula": "MgGa2H2F6", "space_group": "P-3m1", "property": "one free layer's structure and bands, and the energy to peel it off the crystal", "method": {"name": "r²SCAN+rVV10, with HSE06 for the gap that is marked so", "program": "dft", "known_error": "In our tests its exfoliation energies lay within the wide scatter of measurements for three crystals and 35% under the one measurement for a fourth, the gaps of 11 monolayers were on average a fifth narrower than tunnelling spectra give on a substrate (which itself narrows them), and the ionisation energies of three dichalcogenides were within 0.15 eV of the usual values on a substrate, so that with the narrow gaps their affinities came out 0.4 to 0.6 eV too large, while wide-gap BN's ionisation energy was 1.5 eV too small. Those tests were all without HSE06."}, "notes": ["The layer's values leave out spin–orbit coupling.", "The shortest contact between the crystal's layers is H–F.", "The layer was relaxed with about 14 Å of vacuum between its images, keeping its symmetry, and wasn't tested for distortions or unstable vibrations. Its cell is converged to about 0.3% by its stress, with any steps made between relaxations in fixed cells.", "The space group and the ground state are the bulk crystal's, as are the sizes of the errors in the later notes, though their warnings about the method hold for the layer too.", "The remaining notes are on the crystal's structure and ground state.", "The gap of a halide in r²SCAN+rVV10 is typically 25 to 35% too narrow, by our tests."], "caution": "Some of these results are doubtful; see the notes after them.", "values": {"exfoliation_energy_meV_per_Å2": 10.5, "exfoliation_energy_meV_per_atom": 26, "layer_band_gap_eV": 7.24, "layer_gap_is_direct": true, "layer_valence_top_at": "Γ", "layer_conduction_bottom_at": "Γ", "layer_band_gap_hse06_eV": 8.25, "layer_ionisation_energy_eV": 8.5, "layer_electron_affinity_eV": 1.26, "layer_magnetic_order": "none", "layer_thickness_between_outermost_nuclei_Å": 6.97, "layer_strain_when_freed_percent": -0.4, "layer_spacing_in_the_crystal_Å": 5.75, "shortest_contact_between_layers_Å": 3.02}, "structure": {"free_layer": {"layer_group_in_its_standard_setting": "p-3m1", "cell": {"a": 5.564, "b": 5.564, "gamma": 120.0}, "columns": ["element", "x", "y", "height_Å"], "atoms": [["Mg", 0.0, 0.0, 0.0], ["Ga", 0.3333, 0.6667, -1.968], ["Ga", 0.6667, 0.3333, 1.968], ["H", 0.3333, 0.6667, -3.487], ["H", 0.6667, 0.3333, 3.487], ["F", 0.1661, 0.3322, -1.148], ["F", 0.1661, 0.8339, -1.148], ["F", 0.6678, 0.8339, -1.148], ["F", 0.3322, 0.1661, 1.148], ["F", 0.8339, 0.1661, 1.148], ["F", 0.8339, 0.6678, 1.148]], "relaxed_in": "r²SCAN+rVV10"}, "bulk_crystal": {"cell": {"a": 5.585, "c": 5.748}, "sites": [["Mg", "1a", 0, 0, 0], ["Ga", "2d", "1/3", "2/3", 0.3383], ["H", "2d", "1/3", "2/3", 0.6032], ["F", "6i", 0.1662, 0.8338, 0.1977]], "relaxed_in": "r²SCAN+rVV10", "starting_structure": "a calculated one, made by putting other elements into a structure from the Materials Project or the Crystallography Open Database and relaxing it with the learned potential PET-OMat"}}, "ground_state": {"method": "r²SCAN+rVV10", "program": "dft", "energy_above_hull_meV_per_atom": 81, "magnetic_order": "none"}, "notes_on_the_results": {"notes": ["Where the edges lie is less sure than the gap, since other valleys may come close.", "In HSE06, by the DFT code, at the same positions and without spin–orbit coupling, the layer's gap is 8.25 eV, direct or nearly so. The crystal's gap in HSE06 is 7.64 eV.", "The lowest empty level lies so near the vacuum's that it may be a diffuse state, which spreads out from the layer's faces. Its depth, and so the gap and the affinity, can depend much on the functional."]}, "run_times": {"this_property": ["r²SCAN+rVV10 single point, 4 runs (11 atoms): from 10 s to 16 s (both of those: 80 k-points) on 4 vCPUs (Intel Xeon), summing to 50 s.", "r²SCAN+rVV10 relaxation in a fixed cell, 3 runs (11 atoms, 16 k-points, cell with vacuum, 5 steps): 19 to 26 s each on 4 vCPUs (Intel Xeon), summing to 66 s.", "r²SCAN+rVV10 single point with band energies (11 atoms, 16 k-points, bands at 33 k-points, cell with vacuum): 18 s on 16 vCPUs (Intel Xeon).", "r²SCAN+rVV10 single point with band energies (11 atoms, 16 k-points, bands at 8 k-points, cell with vacuum): 17 s on 4 vCPUs (Intel Xeon).", "HSE06 single point with band energies, 2 runs (11 atoms): 11 s (16 k-points, bands at 1 k-point, cell with vacuum) and 16 s (48 k-points, bands at 2 k-points) on 16 vCPUs (Intel Xeon).", "Together these used 21 vCPU-minutes."]}}